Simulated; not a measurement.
{"formula": "La3InS6", "space_group": "P2_12_12", "property": "surface energy and band edges", "of": {"face": "(1 1 0)", "terminations": ["half a plane of S, with In2S2 at 0.16 Å beneath it as cut", "half a plane of S, with S at 0.98 Å and LaS at 1.37 Å beneath it as cut"]}, "method": {"name": "r²SCAN on a slab", "program": "dft"}, "notes": ["The cut leaves half of one plane on each side, and a face that ends in a whole plane can have very different values.", "The cut breaks 10.5 La–S (2.90 to 3.15 Å) and 2.8 In–S (2.45 to 2.50 Å) bonds per nm², for the two new faces together.", "The slab's two sides differ, so its energy and stress are their means, and any pair of numbers is in the order of the terminations.", "The slab is bare and stoichiometric. A learned potential (PET-OMat) chose its cut.", "The remaining notes are on the crystal's structure and ground state.", "The gap in r²SCAN is typically 20 to 30% too narrow, by our tests."], "caution": "Some of these results are doubtful; see the notes after them.", "structure": {"cell": {"a": 14.012, "b": 17.003, "c": 4.09}, "sites": [["La", "4c", 0.0355, 0.2203, 0.2474], ["La", "4c", 0.1914, 0.6421, 0.2463], ["La", "4c", 0.2486, 0.3899, 0.2427], ["In", "2a", 0, 0, 0.9244], ["In", "2b", 0, 0.5, 0.7462], ["S", "4c", 0.0193, 0.3984, 0.2461], ["S", "4c", 0.103, 0.912, 0.2628], ["S", "4c", 0.1058, 0.1068, 0.7489], ["S", "4c", 0.114, 0.7432, 0.7476], ["S", "4c", 0.1767, 0.2823, 0.7447], ["S", "4c", 0.1861, 0.5168, 0.7459]], "relaxed_in": "r²SCAN", "starting_structure": "a measured one from the Crystallography Open Database", "slab": {"atoms": 160, "thickness_A": 21.6, "surface_cell": {"a": 8.18, "b": 22.03, "gamma": 90.0}}}, "values": {"mean_surface_energy_J_per_m2": null, "ionisation_energy_eV": null, "electron_affinity_eV": null}, "ground_state": {"method": "r²SCAN", "program": "dft", "energy_above_hull_meV_per_atom": 0, "magnetic_order": "none"}, "notes_on_the_results": {"notes": ["As cut, the slab has an electric field inside, from a polar cut or from charge that passes between its sides, and it wasn't relaxed. Another termination of this face needn't have one. Such a field tilts a slab's levels, and makes its energy depend on its thickness. So its figures are unreliable, and none is given as a value."], "on_the_method": {"known_error": "None applies, since it gives no value."}}, "run_times": {"this_property": ["The learned potential PET-OMat, first guess at the structure, which DFT may not use (40 atoms): 11 s on 4 vCPUs (AMD EPYC).", "The learned potential PET-OMat, screening and relaxations of candidate slabs, 5 runs: from 96 s (at most 128 atoms, 1 face) to 8.1 min (at most 128 atoms, 12 faces) on 16 vCPUs, summing to 16 min.", "r²SCAN relaxation in a fixed cell, 5 runs (4 k-points, cell with vacuum): from 32 s (40 atoms, 5 steps) to 4.4 min (160 atoms, 7 steps) on 16 vCPUs (AMD EPYC), summing to 10 min.", "r²SCAN single point, 19 runs: from 19 s (40 atoms, 20 k-points) to 6.4 min (80 atoms, 42 k-points, cell with vacuum) on 16 vCPUs (AMD EPYC), summing to 34 min.", "r²SCAN single point (40 atoms, 15 k-points): 40 s on 4 vCPUs (AMD EPYC).", "r²SCAN single point, 3 runs (cell with vacuum): from 6.0 min (120 atoms, 28 k-points) to 8.3 min (160 atoms, 21 k-points) on 32 vCPUs (AMD EPYC), summing to 20 min.", "r²SCAN single point with band energies, 3 runs: from 21 s (40 atoms, 24 k-points, bands at 1 k-point) to 7.0 min (160 atoms, 6 k-points, bands at 14 k-points, cell with vacuum) on 16 vCPUs (AMD EPYC), summing to 11 min.", "r²SCAN single point with band energies (40 atoms, 10 k-points, bands at 1 k-point): 38 s on 4 vCPUs (AMD EPYC).", "HSE06 single point (40 atoms, 6 k-points): 37 s on 32 vCPUs (AMD EPYC).", "HSE06 single point (80 atoms, 2 k-points, cell with vacuum): 2.5 min on 16 vCPUs (AMD EPYC).", "Together these used 31 vCPU-hours.", "These runs were for 6 cuts of its faces together."]}}